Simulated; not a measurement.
{"formula": "CaTiSiO5", "space_group": "C2/c", "property": "point defect", "of": {"defect": "Si on Ti's site"}, "method": {"name": "HSE06 supercell at one k-point, with the atoms held where r²SCAN left them after a search in PBEsol, and corrected for its size", "program": "VASP 6.6.1, with our DFT code for the band gap and the permittivities, and pydefect 0.10.1 for the correction", "known_error": "This sort of defect wasn't checked systematically, but donors' levels deeper than 0.1 eV were 0.3 eV from measured ones on average, and anion vacancies' 0.5 eV; it binds localised holes less deeply than our study in r²SCAN, by up to 2 eV in the widest gaps."}, "notes": ["Charges from +4 to −2 were calculated, in a supercell of 80 atoms whose images lie 9.9 Å apart. There, at one mean-value k-point, away from Γ, VASP relaxed 22 defect structures with PBEsol, and then, with r²SCAN, the best at each charge that the defect held. A relaxation stops, often at its first step in the second functional, once it is predicted to gain under 4 meV more in the first or 8 meV in the second, and that gain is counted. One that runs out of steps may have up to 50 meV left. The size correction (after Kumagai and Oba) uses a static permittivity of 13 to 191 by axis.", "An electron that might trap itself beside it wasn't sought. This Si has no valence electron left to give once the defect's charge is 0, so at +2 the further holes are on the host's atoms. Only the nearest neighbours are listed, so longer bonds may be left out.", "In such a compound of Ti, HSE06's gap may be too wide as well as too narrow, and the levels' depths err with it.", "The remaining notes are on the crystal's structure and ground state.", "A measured crystal that otherwise matches it is reported with a distortion to a lower symmetry, which the calculated one lacks.", "In a wide-gap oxide of Ti, V, Nb, Ta, Mo or W, the gap in r²SCAN is typically 0 to 15% below the measured edge of absorption, by our tests."], "caution": "Some of these results are doubtful; see the notes after them.", "structure": {"cell": {"a": 6.574, "b": 8.697, "c": 7.038, "beta": 113.81}, "sites": [["Ca", "4e", 0, 0.3296, 0.25], ["Ti", "4a", 0, 0, 0], ["Si", "4e", 0, 0.681, 0.25], ["O", "4e", 0, 0.0702, 0.25], ["O", "8f", 0.1013, 0.2125, 0.6169], ["O", "8f", 0.1853, 0.4352, 0.9102]], "relaxed_in": "r²SCAN", "starting_structure": "a calculated one from the Materials Project"}, "values": {"host_band_gap_eV": 4.69, "stable_charges": null, "transition_levels": [{"charges": "+3/+2", "above_valence_band_eV": null, "below_conduction_band_eV": null}, {"charges": "+2/+1", "above_valence_band_eV": null, "below_conduction_band_eV": null}, {"charges": "+1/0", "above_valence_band_eV": 1.09, "below_conduction_band_eV": 3.59}]}, "ground_state": {"method": "r²SCAN", "program": "our DFT code", "energy_above_hull_meV_per_atom": 0, "magnetic_order": "none"}, "notes_on_the_results": {"notes": ["VASP then ran HSE06 on five of the defect's structures and on the perfect cell, with the atoms held. Those are the states that were stable in r²SCAN or might become so, and the hybrid hasn't tested any other charge. The valence-band top is the perfect cell's highest level, moved by r²SCAN's step from its k-point to the true top, and the gap of 4.7 eV is HSE06's by our DFT code.", "The study in r²SCAN has these doubts. The closed shell at a charge of +2 came out unstable beside a stable open one, from whose structure it wasn't started. So a lower form or spin of it may have been missed, and its energy and levels aren't settled. By this method a hole also traps itself in the perfect crystal, by 0.99 eV, so no more than the rest of its depth binds it to the defect. The hybrid ran only on its structures, so a level beside a charge of +2 isn't settled here either.", "As the Fermi level rises through the gap, the defect's charge seems to go from +3 to +2, then +1, then 0. (+3/+2) isn't settled, and came out 0.52 eV above the valence-band top and 4.17 eV below the conduction-band bottom. (+2/+1) isn't settled, and came out 1.06 eV above the valence-band top and 3.62 eV below the conduction-band bottom. (+1/0) lies 1.09 eV above the valence-band top and 3.59 eV below the conduction-band bottom. No negative state was found to be stable in the gap.", "Counting from the valence-band top, the study from r²SCAN's energies, in the same gap, has (+3/+1) unsettled at 0.52 eV; (+1/0) at 1.43 eV. That study's energy at a charge of +1 isn't plain r²SCAN's, whose self-interaction tends to spread a carrier. The trapped hole's energy is taken from its orbital, as calculated in the same structure without that carrier. Not all of that study's levels are settled.", "At a charge of 0, it has 6 O at 1.72 to 1.88 Å, where Ti had 6 O at 1.86 to 2.02 Å. At a charge of +1, with one unpaired electron and 72% of the atoms' spin on one O, it has 6 O at 1.68 to 1.89 Å, where Ti had 6 O at 1.86 to 2.02 Å. At a charge of +2, it has 6 O at 1.65 to 1.90 Å, where Ti had 6 O at 1.86 to 2.02 Å, and lies 0.3 Å off the site, and one Si atom has moved 1.0 Å away from the defect's site, and two O have formed a bond of 1.53 Å. At a charge of +3, with one unpaired electron and 84% of the atoms' spin on two O, it has 6 O at 1.62 to 1.91 Å, where Ti had 6 O at 1.86 to 2.02 Å, and lies 0.4 Å off the site, and one O atom has moved 1.0 Å off its site, and two O have formed a bond of 1.39 Å.", "At a charge of +3, HSE06 leaves a force of 1.7 eV/Å, net of any in the perfect cell, on an atom, so that state might gain up to some tenths of an eV by relaxing. With self-interaction taken out, the study in r²SCAN traps a hole 1.43 eV from the valence-band top, at a charge of +1. Methods can differ by half an eV or more on such a carrier, even on one structure."]}, "run_times": {"this_property": ["Our DFT code, r²SCAN single point (16 atoms, 48 k-points): 8 s on 4 vCPUs (AMD EPYC).", "Our DFT code, HSE06 single point with band energies (16 atoms, 30 k-points, bands at 5 k-points): 61 s on 16 vCPUs (AMD EPYC).", "Our DFT code, r²SCAN single point with band energies (16 atoms, 120 k-points, bands at 4 k-points): 12 s on 4 vCPUs (AMD EPYC).", "Our DFT code, r²SCAN DFPT Γ-point phonons, permittivity and Born charges with their ground state (16 atoms, 48 k-points, further k-points of its own for the field's response): 27 s on 16 vCPUs (AMD EPYC).", "Our DFT code, r²SCAN DFPT Γ-point phonons with their ground state (16 atoms, 245 k-points): 56 s on 16 vCPUs (AMD EPYC).", "pydefect, finite-size charge corrections, 31 runs: 2 to 8 s each on 4 vCPUs, summing to 2.2 min.", "Its runs, timed or not, include those on the perfect crystal, and the semilocal search for the defect's structures."]}}